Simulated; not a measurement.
{"formula": "RbUO3I", "space_group": "P2_1/m", "property": "effective masses", "method": {"name": "r²SCAN+rVV10 without spin–orbit coupling or phonons, as the bare bands' conductivity masses, averaged over each edge's carriers at 300 K", "program": "The DFT code and BoltzTraP2 26.3.1"}, "notes": ["A carrier's mass is the harmonic mean over directions.", "The distance to the next band is the least at one k-point, among the states within 0.1 eV of the edge.", "Values are capped at 50 mₑ. A heavier mass is only rough, and the interpolation's noise can make it far too light.", "In reality an actinide's 5f bands are much changed by spin–orbit coupling and by correlation, which are left out, so the figures for any edge that is made of them are only a rough guide.", "Coordinates of k are in the reciprocal axes of the conventional cell.", "The remaining notes are on the crystal's structure and ground state.", "Where empty 5f levels set the gap, that in r²SCAN+rVV10 can be far narrower than a hybrid functional's, and we haven't tested it against measurement.", "With spin–orbit coupling a gap in r²SCAN+rVV10 is usually too narrow, so it needn't be nearer the real one than the gap without."], "caution": "Some of these results are doubtful; see the notes after them.", "structure": {"cell": {"a": 7.263, "b": 4.215, "c": 9.331, "beta": 102.5}, "sites": [["Rb", "2e", 0.1204, 0.25, 0.219], ["U", "2e", 0.4026, 0.25, 0.841], ["O", "2e", 0.1668, 0.25, 0.8816], ["O", "2e", 0.545, 0.25, 0.0807], ["O", "2e", 0.6316, 0.25, 0.793], ["I", "2e", 0.7401, 0.25, 0.4294]], "relaxed_in": "r²SCAN+rVV10", "starting_structure": "a calculated one, made by putting other elements into a structure from the Materials Project or the Crystallography Open Database and relaxing it with the learned potential PET-OMat"}, "values": {"electron_mass_mₑ": 21, "electron_masses_by_direction_mₑ": {"along b": 7.2, "at 6° from [101]": "over 50", "at 21° from [10−1]": "over 50"}, "electron_density_of_states_mass_mₑ": 19, "effective_density_of_conduction_states_at_300_K_per_cm3": 2.1e+21, "conduction_bottom_at": "zone-boundary point k = (0.5, 0, −0.5)", "distance_to_the_next_conduction_band_eV": 0.01, "hole_mass_mₑ": 1.9, "hole_masses_by_direction_mₑ": {"at 6° from a": 0.99, "along b": 2.3, "at 6° from the normal to the ab plane": 8.3}, "hole_density_of_states_mass_mₑ": 2.4, "effective_density_of_valence_states_at_300_K_per_cm3": 9.6e+19, "valence_top_at": "Γ", "distance_to_the_next_valence_band_eV": 0.0}, "ground_state": {"method": "r²SCAN+rVV10", "program": "dft", "energy_above_hull_meV_per_atom": 0, "magnetic_order": "none"}, "notes_on_the_results": {"notes": ["The conduction band comes within 0.02 eV of its bottom at Γ too.", "Electrons, whose edge lies at the zone-boundary point k = (0.5, 0, −0.5): 7.25 mₑ along b, 250 at 6° from [101] and 1700 at 21° from [10−1], with a harmonic mean of 21.1. Their band comes within 0.02 eV of that edge at Γ, where the gap counts as direct. Their density-of-states mass, with all bands and valleys, is 19.2 mₑ. At the edge's own wavevector, the next band lies 0.06 eV higher. Among the states within 0.1 eV of the edge, that vertical distance falls to about 0.01 eV."], "on_the_method": {"known_error": "We have no test on bands as narrow as its electrons', whose masses depend strongly on the functional, and whose real carriers often hop as small polarons."}}, "run_times": {"this_property": ["r²SCAN+rVV10 single point with band energies, 6 runs (12 atoms, 36 k-points): from 13 s (bands at 56 k-points) to 42 s (bands at 293 k-points) on 16 vCPUs (Intel Xeon), summing to 2.4 min.", "r²SCAN+rVV10 single point with band energies (12 atoms, 36 k-points, bands at 1 k-point): 16 s on 4 vCPUs (Intel Xeon).", "BoltzTraP2, band interpolation and Boltzmann transport (12 atoms, 9 bands, 784 irreducible k-points): 25 s on 4 vCPUs (Intel Xeon).", "Together these used 41 vCPU-minutes."]}}